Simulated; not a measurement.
{"formula": "Ba6Y2Ti4O17", "space_group": "P6_3/mmc", "property": "orbital make-up of the electronic states", "method": {"name": "r²SCAN, with Löwdin's projections of the states", "program": "our DFT code", "known_error": "In our tests on 61 crystals, our DFT code and VASP agreed within 0.05 eV on a centre and 1 point on a share nine times in ten, but another choice of orbitals often changes a share by 10 to 60% of itself, and typically moves a centre by 0.1 eV, or by 0.3 for an early metal's d and 0.7 for a metal's p."}, "notes": ["Our DFT code projects the states on free atoms' orbitals, made orthogonal by Löwdin's method, and our own script averages over energy, so counts and shares are approximate.", "A shell's centre is the mean energy of the middle 80% of its filled states, over all its element's atoms, and its marks are the means around their 10% and 90% points. Its count includes its share of the bonds, so a formally empty shell has one too.", "What a shell has below the lowest energy that is counted, as in the 2s bands of N, O and F, is left out, so its count can be short.", "Energies are from the valence-band top, and states are counted down to −12 eV, or −17 for Ba 5p. A shell may have gaps between its marks, so its centre is a mean and needn't be a level. Weight in a distant band can pull a mark far out, and the centre too.", "The shares of the highest filled and the lowest empty state are means over any states that are degenerate with them. Those within 0.3 eV can differ, since a flatter band nearby can outweigh that state.", "The rest of the states lies in shells that aren't named, such as most elements' outer s, or in no orbital, as between the atoms. Most metals' empty p shells aren't projected on, so their neighbours' counts and shares take in part of that weight.", "The empty d shell of Ba is projected on for the shares, and not for the counts.", "The d shells of Ba and Y are wide enough to take in part of the neighbours' states, so their weight in the filled states can be too high.", "These states are calculated without spin–orbit coupling, which would split Ba 5p.", "The remaining notes are on the crystal's structure and ground state.", "In a wide-gap oxide of Ti, V, Nb, Ta, Mo or W, the gap in r²SCAN is typically 0 to 15% below the measured edge of absorption, by our tests."], "structure": {"cell": {"a": 5.934, "c": 29.719}, "sites": [["Ba", "2a", 0, 0, 0], ["Ba", "2b", 0, 0, 0.25], ["Ba", "4f", "1/3", "2/3", 0.0897], ["Ba", "4f", "1/3", "2/3", 0.6843], ["Y", "4e", 0, 0, 0.1268], ["Ti", "4f", "1/3", "2/3", 0.2039], ["Ti", "4f", "1/3", "2/3", 0.5543], ["O", "4f", "1/3", "2/3", 0.005], ["O", "6h", 0.4819, 0.9638, 0.25], ["O", "12k", 0.1681, 0.3362, 0.5772], ["O", "12k", 0.1757, 0.3514, 0.1698]], "relaxed_in": "r²SCAN", "starting_structure": "a measured one from the Crystallography Open Database"}, "values": {"filled_shells": {"Ba 5p": {"electrons_per_atom": 5.9, "centre_eV": -10.99, "lower_mark_eV": -11.3, "upper_mark_eV": -10.2}, "Y 4d": {"electrons_per_atom": 1.3, "centre_eV": -2.82, "lower_mark_eV": -5.3, "upper_mark_eV": -1.4}, "Ti 3d": {"electrons_per_atom": 2.1, "centre_eV": -2.8, "lower_mark_eV": -3.4, "upper_mark_eV": -1.9}, "O 2p": {"electrons_per_atom": 5.1, "centre_eV": -2.01, "lower_mark_eV": -3.3, "upper_mark_eV": -0.7}}, "shares_within_0.3_eV_of_the_valence_band_top_percent": {"O 2p": 95, "Ba 5d": 2, "Y 4d": 1, "the rest": 2}, "shares_within_0.3_eV_of_the_conduction_band_bottom_percent": {"Ti 3d": 68, "O 2p": 15, "Ba 5d": 7, "Y 4d": 6, "the rest": 3}, "shares_of_the_highest_filled_state_percent": {"O 2p": 99, "the rest": 1}, "shares_of_the_lowest_empty_state_percent": {"Ti 3d": 67, "O 2p": 13, "Y 4d": 7, "Ba 5d": 7, "the rest": 5}}, "ground_state": {"method": "r²SCAN", "program": "our DFT code", "energy_above_hull_meV_per_atom": 0, "magnetic_order": "none"}, "notes_on_the_results": {"notes": ["The highest energy at which Ba 5p holds most of the states is −10.62 eV, and the next band begins 6.95 eV above that."]}, "run_times": {"this_property": ["Our DFT code, r²SCAN single point with density of states, 2 runs (58 atoms, 75 k-points, 363-point k-mesh for the density of states): 2.3 to 2.5 min each on 16 vCPUs (AMD EPYC).", "Of these, the runs added for the analysis of the shells (methods run: r²SCAN) used 37 vCPU-minutes.", "Of these, the runs added for the analysis of the band edges (methods run: r²SCAN) used 39 vCPU-minutes.", "A calculation may also rest on runs that weren't added for it."]}}